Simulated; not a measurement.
{"formula": "CsAcF4", "space_group": "P4/mmm", "property": "band gap", "method": {"name": "HSE06, without phonons or spin–orbit coupling, but for the values that name the coupling", "program": "dft"}, "notes": ["The change that spin–orbit coupling makes to the gap is from HSE06 made self-consistent with it."], "caution": "The crystal's structure or ground state is in some doubt; see the notes after the results.", "structure": {"cell": {"a": 4.254, "c": 6.999}, "sites": [["Cs", "1a", 0, 0, 0], ["Ac", "1d", 0.5, 0.5, 0.5], ["F", "4i", 0, 0.5, 0.3042]], "relaxed_in": "r²SCAN", "starting_structure": "a calculated one from the Open Quantum Materials Database"}, "values": {"band_gap_eV": 8.05, "gap_type": "indirect", "valence_top_at": "M", "conduction_bottom_at": "Γ", "least_direct_gap_eV": 8.22, "least_direct_gap_at": "Γ", "band_gap_with_spin_orbit_eV": 7.97, "gap_type_with_spin_orbit": "indirect, but nearly direct", "least_direct_gap_with_spin_orbit_eV": 7.98}, "ground_state": {"method": "r²SCAN", "program": "dft", "energy_above_hull_meV_per_atom": 25, "band_gap_eV": 6.73, "band_gap_with_spin_orbit_eV": 6.73, "magnetic_order": "none"}, "notes_on_the_results": {"notes": ["The remaining notes are on the crystal's structure and ground state.", "The crystal lies 25 meV per atom above another structure of this formula, one built by analogy with a form of KLaF₄, in space group Pnma."], "on_the_method": {"known_error": "In our tests on 19 halides to which it gave over 6 eV, HSE06 was 2 eV narrower than the measured gap on average."}}, "run_times": {"this_property": ["HSE06 single point with band energies (6 atoms, 75 k-points, bands at 5 k-points): 9 s on 16 vCPUs (Intel Xeon).", "HSE06 single point (6 atoms, 32 k-points): 7 s on 16 vCPUs (AMD EPYC).", "HSE06+SOC single point (6 atoms, 32 k-points): 80 s on 16 vCPUs (AMD EPYC).", "Together these used 26 vCPU-minutes."]}}